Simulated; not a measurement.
{"formula": "Ni3PtGa4", "space_group": "R3", "property": "Bader charges", "method": {"name": "r²SCAN, with Bader's analysis of the density", "program": "our DFT code", "known_error": "In our tests on over 100 crystals, our DFT code's and VASP's mean charges of an element differed by 0.01 e in the median, and by about 0.3 e at most, in perchlorates, where our DFT code's match a calculation with all the electrons."}, "notes": ["Sites are numbered by element in the order of the structure's list, and are given only where an element's atoms differ by 0.05 e or more.", "A Bader charge is not an oxidation state: in a salt it's usually smaller, and in an alloy it also counts how the atoms share the space.", "Our own script averages the atoms' charges, and gives any maximum of the density on a bond between two like atoms of a non-metal or metalloid to those atoms.", "Electrons between the atoms, as in an electride, count as an atom's unless the density has a maximum there.", "The values leave out spin–orbit coupling."], "structure": {"cell": {"a": 6.636, "c": 8.178}, "sites": [["Ni", "9b", 0.0235, 0.7622, 0], ["Pt", "3a", 0, 0, 0.5195], ["Ga", "3a", 0, 0, 0.2138], ["Ga", "9b", 0.1039, 0.4044, 0.4398]], "relaxed_in": "r²SCAN", "starting_structure": "a calculated one from the Materials Project"}, "values": {"mean_charges_e": {"Ni": -0.24, "Pt": -1.11, "Ga": 0.46}, "charges_of_unlike_sites_e": {"Ga1": 0.4, "Ga2": 0.47}, "mean_basin_volumes_Å3": {"Ni": 12.3, "Pt": 19.1, "Ga": 12.0}}, "ground_state": {"method": "r²SCAN", "program": "our DFT code", "energy_above_hull_meV_per_atom": 16, "magnetic_order": "none"}, "run_times": {"this_property": ["Our DFT code, r²SCAN single point with Bader charges (8 atoms, 864 k-points): 54 s on 4 vCPUs (AMD EPYC)."]}}